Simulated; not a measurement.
{"formula": "Sc2FeNiC", "space_group": "P4/mmm", "property": "optical response and colour of a metal", "method": {"name": "r²SCAN", "program": "dft", "known_error": "In our tests on 21 metals, its reflectance near 633 nm missed the measured one by 4 percentage points in the median, but by 19 to 28 in copper, TiN and AuAl₂, and in an earlier test by 38 in VN."}, "notes": ["The spectrum is that of independent particles, without local fields or spin–orbit coupling. The free electrons' damping isn't calculated, but taken as 0.1 eV. The transitions between bands are smeared by 0.1 eV, and their lifetimes, which would smooth peaks and dips, are left out.", "A reflectance is a flat surface's at normal incidence, and the colour is that of its mirror reflection in daylight. They and ε are means over polarisations. The film is free-standing and has that mean ε, and the sunlight is AM1.5G. The sphere is far smaller than the wavelength, and a value for a range is a mean over photon energy.", "These are the figures of the magnetic order that is given, and can change much with that order. The plasma energy and colour can be far off if the moments are false.", "The lowest plasmon is taken as the first energy at which ε₁ rises through zero with an ε₂ under 2, or under 5 if that zero is sharp. The strongest peak of energy loss can lie far higher. Over 8 eV ε₁ often grazes zero, so the plasmon can be many eV wide, and another zero could have counted. Its energy hasn't been tested against measurement.", "The remaining notes are on the crystal's structure and ground state.", "r²SCAN puts the magnetic metals Cr, Fe and Co too low in energy beside many of their compounds, so one that has been made can seem unstable, most of all where that element is among its competing phases.", "r²SCAN can give a metal moments that are too large, or that the real one lacks, and can choose the wrong order."], "values": {"unscreened_plasma_energy_of_free_electrons_eV": 3.5, "least_unscreened_plasma_energy_over_polarisations_eV": 2.8, "polarisation_of_plasmon_and_onset": "along c", "lowest_plasmon_eV": 8.85, "interband_onset_eV": null, "reflectance_percent": {"450 nm": 46, "550 nm": 46, "633 nm": 45, "650 nm": 45}, "permittivity_at_633_nm": {"ε1": 3.3, "ε2": 15}, "interband_ε2": {"0.5 eV": 41, "0.75 eV": 34, "1 eV": 31, "1.25 eV": 25, "1.5 eV": 15, "2 eV": 15, "3 eV": 12, "5 eV": 7.5}, "colour_CIELAB": {"L*": 74, "a*": -1, "b*": 0, "C*": 1}, "sunlight_absorbed_by_an_opaque_piece_percent": 47, "daylight_through_a_10_nm_film_percent": 29, "width_of_hyperbolic_range_eV": 0.0, "absorption_of_a_small_sphere_in_water_um2_per_um3": {"400 to 700 nm": 17, "700 to 1350 nm": 7.3}, "mean_interband_ε2_from_800_to_2500_nm": 29}, "structure": {"cell": {"a": 4.511, "c": 3.604}, "sites": [["Sc", "2e", 0, 0.5, 0.5], ["Fe", "1a", 0, 0, 0], ["Ni", "1c", 0.5, 0.5, 0], ["C", "1b", 0, 0, 0.5]], "relaxed_in": "r²SCAN", "starting_structure": "a calculated one from the Alexandria database"}, "ground_state": {"method": "r²SCAN", "program": "dft", "energy_above_hull_meV_per_atom": 153, "magnetic_order": "antiferromagnetic"}, "notes_on_the_results": {"notes": ["The free electrons' plasma energy is 3.50 eV (2.8 across c and 4.6 along c). The plasmon is given for light polarised along c, where the crystal conducts best. That polarisation's ε₁ first rises through zero at 1.09 eV, but with an ε₂ of 22 that is too damped to count as a plasmon. The lowest zero that is sharp, or has little loss, is the plasmon at 8.85 eV.", "For light polarised along c, the ε₂ of the transitions between bands is already over 1 at 0.3 eV, the lowest energy that is looked at, so no onset is given. A clear window, in which it stays under 1 just above the plasmon, is looked for only where the plasmon lies under 5 eV.", "At 633 nm, by axis, ε is 1.7 + 11i across c and 6.5 + 23i along c. Depending on the polarisation, it reflects 41% across c and 52% along c, a contrast of 11 points.", "The absorption of a small sphere of it in water has no strong, clear peak between 0.5 and 5 eV, but rises to 60 μm² per μm³ by 5 eV. The sphere's plasmon needs ε₁ near −3.5 and a small ε₂.", "From 2.18 eV to 3.98 eV, ε₁ is negative for one polarisation and positive for another, and that is the widest of several such stretches. But to count as hyperbolic it has to be larger in size than ε₂ in both, and no such range is 0.05 eV wide. Within that stretch it comes nearest at 3.72 eV, where ε is 3.1 + 9.4i across c and −4.4 + 12i along c."]}, "run_times": {"this_property": ["r²SCAN single point with independent-particle optics (10 atoms, 640 k-points, 320-point k-mesh for the optics, 148 bands, k·p interpolation between the k-points, spin-polarised): 75 s on 16 vCPUs (Intel Xeon)."]}}